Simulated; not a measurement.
{"formula": "Bi6NpO12", "space_group": "R-3", "property": "relaxed structure and formation energy", "method": {"name": "r²SCAN", "program": "dft", "known_error": "On layered and molecular crystals in our tests, it missed measured formation enthalpies by 0.09 eV per atom on average, and without dispersion forces made volumes 4% too large."}, "notes": ["A learned potential took the relaxation's first steps, and DFT finished it. No distortion of lower symmetry was looked for, except any that an order of spins or orbitals brings, so the crystal may be unstable against one.", "The values with spin–orbit coupling rest on a further run, with no atom moved and the spins started along c. All the others leave it out. With Pa to Cm we haven't tested the coupling's effect on the formation energy against measurement, and it can differ much between functionals and between programs.", "The hull is built from a list of measured and predicted phases of these elements, in the same method. Most of those were relaxed by a learned potential and then loosely by DFT, which in a few left the potential's cell as it was.", "In our tests the cohesive energies of Th to Cm missed by up to 1 eV per atom.", "Without spin–orbit coupling, which lowers free atoms of Tl, Pb, Bi and Po, the cohesive energy is too high.", "A label such as O1 counts that element's sites, in the structure's order.", "The formation energy is relative to rhombohedral Bi, α-Np and O₂ molecules.", "Our list of phases has no other structure of this formula, so none was compared.", "A partly filled 5f shell has several states in r²SCAN, and a calculation can end in one that is up to 0.1 eV per atom above the lowest, with another gap and another ranking of the magnetic orders.", "The moments on neptunium are the spins alone, without the orbital moment, which opposes the spin and is usually as large or larger. The real moments on neptunium, and their order, may be quite different, or they may vanish.", "Neptunium has no stable isotope, so this crystal is radioactive.", "With spin–orbit coupling a gap in r²SCAN is usually too narrow, so it needn't be nearer the real one than the gap without.", "r²SCAN can choose the wrong magnetic order, or give one to a crystal that really has none."], "caution": "Some of these results are doubtful; see the notes after them.", "structure": {"cell": {"a": 10.58, "c": 9.567}, "sites": [["Bi", "18f", 0.0444, 0.2346, 0.6563], ["Np", "3a", 0, 0, 0], ["O", "18f", 0.0389, 0.1771, 0.8779], ["O", "18f", 0.0376, 0.1961, 0.385]], "relaxed_in": "r²SCAN", "before_relaxation": {"source": "a calculated one from the Alexandria database", "space_group": "R-3", "cell": {"a": 10.556, "c": 9.645}, "sites": [["Bi", "18f", 0.0416, 0.2403, 0.6525], ["Np", "3a", 0, 0, 0], ["O", "18f", 0.033, 0.1781, 0.8799], ["O", "18f", 0.0368, 0.2045, 0.3899]]}}, "values": {"formation_energy_eV_per_atom": -1.692, "energy_above_hull_meV_per_atom": 0, "cohesive_energy_eV_per_atom": 4.44, "band_gap_eV": 2.13, "gap_is_direct": true, "least_direct_gap_eV": 2.13, "density_g_per_cm3": 9.04, "volume_Å3_per_atom": 16.27, "magnetic_order": "ferromagnetic", "kind_of_order_is_decided_in_this_method": false, "net_moment_μB_per_formula_unit": 1.0, "formation_energy_with_spin_orbit_eV_per_atom": -1.563, "band_gap_with_spin_orbit_eV": 1.85, "dimensions_of_bonding": 1, "is_polar": false, "nearest_neighbours_Å": {"Np–O": 2.07, "Bi–O": 2.15}, "neighbours": {"Bi": "7 O (3 at 2.15 to 2.20 and 4 at 2.62 to 2.96 Å)", "Np": "6 O at 2.07 Å [NpO₆ octahedron]", "O1": "1 Np at 2.07 Å and 3 Bi (1 at 2.20, 1 at 2.92 and 1 at 2.96 Å)", "O2": "4 Bi (2 at 2.15 to 2.16 and 2 at 2.62 to 2.77 Å, the nearest two 133° apart)"}, "shortest_distances_of_other_pairs_Å": {"Bi–Bi": 3.76}, "lowest_mixture_of_other_formulas": [{"formula": "Bi2O3", "space_group": "P2_1/c", "share_of_atoms": 0.526, "formation_energy_eV_per_atom": -1.284, "structure_is_from": "the Materials Project"}, {"formula": "Bi2NpO6", "space_group": "Pca2_1", "share_of_atoms": 0.474, "formation_energy_eV_per_atom": -2.12, "structure_is_by_analogy": true}], "energy_above_that_mixture_meV_per_atom": -12}, "notes_on_the_results": {"notes": ["The lowest orders that were compared lie within 1 meV per magnetic atom of each other, so in this method the crystal would order only below about 10 K, if at all, unless other pairs of spins couple more strongly.", "Through its 7 O, Bi shares edges with 8 Bi and 1 Np, and corners with 2 Bi and 1 Np. Through its 6 O, Np shares edges with 6 Bi, and corners with 6 Bi.", "The strongest bonds, judged by their lengths, form chains, and the shortest contact between those is Bi–O at 2.77 Å.", "The relaxed crystal is itself among the listed phases, one from Alexandria.", "The magnetic order is undecided, since the lowest states are too close to rank with confidence.", "The band gap is direct, at the zone-boundary point k = (0.5, 0, 0.5). Both edges of the gap belong to the majority spin. The valence bands are as high at Γ, to within 0.01 eV. r²SCAN puts the filled 5f levels of neptunium too high and the empty ones too low, so the real gap may be much wider than r²SCAN's, as it was by 1.5 to 2 eV in our tests of three dioxides. Here k is in the reciprocal axes of the conventional cell."]}, "run_times": {"relaxation_and_ground_state": ["The learned potential PET-OMat, first guess at the structure, which DFT may not use (19 atoms): 9 s on 4 vCPUs (Intel Xeon).", "r²SCAN single point, 3 runs (19 atoms, 54 k-points): from 18 s (light settings) to 40 s (spin-polarised, light settings) on 4 vCPUs, summing to 79 s.", "r²SCAN single point, 8 runs (spin-polarised): from 8 s (19 atoms, 4×4×4 k-mesh, light settings) to 2.6 min (38 atoms, 32 k-points, light settings) on 16 vCPUs, summing to 6.0 min.", "r²SCAN relaxation, 3 runs (19 atoms, spin-polarised): from 84 s (144 k-points, 2 steps) to 6.0 min (54 k-points, 9 steps) on 4 vCPUs, summing to 9.6 min.", "r²SCAN relaxation (38 atoms, 72 k-points, spin-polarised, 2 steps): 88 s on 16 vCPUs (AMD EPYC).", "r²SCAN single point with band energies, 3 runs (19 atoms, spin-polarised): from 33 s (3×3×3 k-mesh, bands at 12 k-points) to 5.3 min (144 k-points, bands at 33 k-points) on 4 vCPUs, summing to 8.0 min.", "r²SCAN+SOC single point with band energies (19 atoms, 3×3×3 k-mesh, bands at 12 k-points): 2.3 min on 4 vCPUs (AMD EPYC 9R45).", "r²SCAN+SOC single point with band energies (19 atoms, 3×3×3 k-mesh, with a search for the band edges over many further k-points): 5.1 min on 16 vCPUs (AMD EPYC).", "Together these used 4.8 vCPU-hours."]}}